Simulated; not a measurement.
{"formula": "ZnCrTi(PO4)3", "space_group": "R3c", "property": "refractive index and optical absorption", "method": {"name": "r²SCAN+U by independent particles, moved to HSE06's gap, without excitons, local fields, phonons or spin–orbit coupling", "program": "dft", "known_error": "We have no test on magnets, and in our tests on 54 other crystals with direct gaps over 1.2 eV, it missed the refractive index measured below the gap by 3% on average."}, "notes": ["In a magnet one shift for all transitions is crude, and those within an ion's own shell, which colour many such crystals, are missing.", "The onsets share the error of HSE06's gap. In our tests on 44 magnetic insulators of 3d metals, HSE06 missed the measured gap, mostly an edge of absorption, by 0.7 eV on average, and was usually too wide.", "Coordinates of k are in the reciprocal axes of the conventional cell.", "The remaining notes are on the crystal's structure and ground state.", "In our tests on oxides, the gap in r²SCAN with a U missed measured ones by 0.5 eV on average, and was about as often too wide as too narrow.", "r²SCAN+U can choose the wrong magnetic order, or give one to a crystal that really has none."], "caution": "The crystal's structure or ground state is in some doubt; see the notes after the results.", "structure": {"cell": {"a": 8.516, "c": 20.511}, "sites": [["Zn", "6a", 0, 0, 0.0003], ["Cr", "6a", 0, 0, 0.1399], ["Ti", "6a", 0, 0, 0.3549], ["P", "18b", 0.0003, 0.2936, 0.2476], ["O", "18b", 0.0051, 0.1925, 0.3093], ["O", "18b", 0.0209, 0.1835, 0.9232], ["O", "18b", 0.1412, 0.4685, 0.8537], ["O", "18b", 0.1668, 0.4852, 0.2417]], "relaxed_in": "r²SCAN+U (U = 1 eV on Cr and 1.4 eV on Ti)", "starting_structure": "a calculated one from the Materials Project"}, "values": {"refractive_index_at_long_wavelengths": 1.79, "electronic_permittivity": 3.21, "refractive_index_at_589_nm": 1.83, "refractive_index_at_589_nm_by_polarisation": {"across c": 1.82, "along c": 1.85}, "birefringence_at_long_wavelengths": 0.036, "birefringence_at_589_nm": 0.038, "abbe_number": 30, "onset_of_direct_absorption_at_1_per_μm_eV": 3.92, "onset_above_band_gap_eV": 0.13, "onset_of_direct_absorption_at_10_per_μm_eV": 4.38, "direct_absorption_at_589_nm_per_μm": 0, "efficiency_of_an_ideal_solar_cell_0.5_μm_thick_by_direct_absorption_percent": 0.1}, "ground_state": {"method": "r²SCAN+U", "program": "dft", "energy_above_hull_meV_per_atom": 8, "magnetic_order": "ferromagnetic", "kind_of_order_is_decided_in_this_method": false}, "notes_on_the_results": {"notes": ["Every transition is moved up by 1.35 eV, which makes the least direct gap 3.83 eV, as in HSE06. The band gap in HSE06 is 3.80 eV, and without a phonon or the flip of a spin nothing is absorbed between the two.", "The transition across r²SCAN+U's least direct gap, at the zone-boundary point k = (0, 0.5, 1), is forbidden or nearly so: its Kane energy 2|p|²/m is under 0.01 eV. No transition at that point up to 3.0 eV higher has a mean Kane energy of 1 eV.", "Up to 11 eV, the mean ε₂, smoothed by 0.1 eV, has 5 peaks, of which the lowest in energy and the most prominent are 0.61 at 4.4 eV, 2.3 at 5.5 eV, 2.4 at 7.3 eV and 2.5 at 8.6 eV.", "The remaining notes are on the crystal's structure and ground state.", "The magnetic order is undecided, since the lowest states are too close to rank with confidence.", "The gap depends on the order: in r²SCAN+U and on the same k-points, another state, with opposed spins and no net moment, has a gap that is 0.08 eV wider."]}, "run_times": {"this_property": ["HSE06 single point with band energies (36 atoms, 16 k-points, bands at 2 k-points, spin-polarised): 96 s on 16 vCPUs (AMD EPYC).", "r²SCAN+U single point with independent-particle optics (36 atoms, 128 k-points, 245 bands, k·p interpolation between the k-points, spin-polarised): 1.9 min on 16 vCPUs (AMD EPYC).", "r²SCAN+U single point with independent-particle optics (36 atoms, 128 k-points, 1 k-point for the optics, 69 empty bands, spin-polarised): 79 s on 16 vCPUs (AMD EPYC).", "Together these used 78 vCPU-minutes."]}}